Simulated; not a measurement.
{"fragment": "CuI", "formula": "CuI", "face": "θ-CuAl₂(101)", "about": "Part of a network of reactions for the thermal atomic layer deposition of CuAl2 on itself. The slab was cut from the crystal at rev-vdW-DF2's lattice (a = 6.044, c = 4.870 Å), and is 6.3 Å thick, with its lowest 42% of atoms held and Al and Cu outermost. In rev-vdW-DF2 its surface energy is 20% above that of the lowest face that was tried, (001), at chemical potentials midway between those of the film's equilibria with its two neighbouring solids. In rev-vdW-DF2's tests of this slab with Cl, CO and an adatom, a finer k-mesh than the energies' moved an energy of adsorption by up to 0.03 eV (2.5%), a wider cell (where the site was the same) by 0.01 eV (1.1%), and more held layers by 0.11 eV (10.4%), where the percentages are of those energies' mean size. By rev-vdW-DF2's static energies this ending would take up more Al even at the film's Al-poor limit, so a lone fragment here binds to a face that would probably be partly covered. The film is taken to be this form of the crystal, though it may grow in another, or be amorphous.", "method": "Plane-wave PAW DFT. rev-vdW-DF2 made the structures and vibrations, from starts that learned potentials proposed, and r²SCAN+rVV10, optB88-vdW and RPBE are single points on those structures. optB88-vdW is close kin to rev-vdW-DF2, so their agreement shows little, and RPBE has no dispersion, so it binds large fragments too weakly. A star marks what is adsorbed. Each fragment is alone in its cell on a clean face, where a film that grows is crowded and rough. Energies are electronic, with no zero-point energy unless they say so. The slab is Al48Cu24, with its lowest 30 atoms held, in a cell of 1.41 nm² by 22.5 Å, with a dipole correction. Its k-mesh is 2×2 shifted for structures and 3×3 shifted for energies, which are extrapolated from a Gaussian smearing of 0.2 eV. Each energy had a search for lower electronic states. rev-vdW-DF2's also tested for a magnet, and the other methods have spin only where it found one. Free molecules and solids were relaxed in rev-vdW-DF2 too, in cells and meshes of their own, and each method has one cutoff for them and the slab. Atoms count as bonded within 1.22 times the sum of their covalent radii plus 0.1 Å, and hollows of different stacking aren't told apart. Wavenumbers are with the slab held still, so by the reduced mass the stretch of a bond to one of its atoms is too low, by up to about half where that atom is much the lighter.", "search": "The learned potential PET-MAD relaxed 40 starts, which were made by bringing the free molecule down onto the face, and as that could put its centre on the slab, 24 more that were docked. It then tried 16 changes to the lowest. Another learned potential relaxed 48 more starts. DFT relaxed 3 of the proposed structures.", "known_errors": ["Against 9 binding energies of H, O and small molecules on Ru, Rh and Ir, derived from measurements, the mean absolute error was 0.33 eV (29% of the mean size) in rev-vdW-DF2, 0.49 (43%) in r²SCAN+rVV10, 0.33 (29%) in optB88-vdW and 0.29 (25%) in RPBE. In rev-vdW-DF2, all of them were too strong. RPBE's error is mostly that of NH₃ and two alkanes, which it binds too weakly or not at all. In rev-vdW-DF2, 7 differences between them of over 0.2 eV (0.61 on average) were 25% off, and 100% had the right sign. So rev-vdW-DF2 missed our pass mark (0.2 eV and 25%, with differences under 50% off and 85% right in sign). Trends between faces are barely tested. No measured case had a halogen, a precursor or a large ligand, or was on Mo or a compound.", "In all 26 whole reactions that were checked against tabulated enthalpies (of metal halides, carbonyls and RuO₄), all four methods put the way from the gaseous precursor to the film too far uphill, by a mean 1.6 to 1.9 eV a molecule (47% to 57% of the mean size). Their spread doesn't show this error, and how it's shared among the steps is unknown.", "A random 75 early fragments were searched again, about three times as hard and from another seed. In rev-vdW-DF2 that found a state over 0.1 eV lower (3% of a mean formation energy) in 6 of them, by at most 0.8 eV. The larger ones among them had had about 50 to 65 starts on PET-MAD, where later ones have 112."], "first_starts_that_became_something_else_on_PET-MAD": {"Cu* + I*": 4}, "adsorption_energy_eV": {"reaction": "CuI(g) → CuI*", "rev-vdW-DF2": -3.29, "r²SCAN+rVV10": -3.84, "optB88-vdW": -3.23, "RPBE": -2.54, "range": "1.30 eV, 40% of their mean size (0.61 eV without RPBE)", "signs": "agree"}, "formation_energy_eV": {"reaction": "Cu(solid) + HI(g) → CuI* + 0.5 H2(g)", "rev-vdW-DF2": -1.63, "r²SCAN+rVV10": -1.83, "optB88-vdW": -1.65, "RPBE": -1.36, "range": "0.47 eV, 29% of their mean size (0.20 eV without RPBE)", "signs": "agree"}, "desorption": {"about": "Whole, by detailed balance with an ideal gas, assuming that every collision sticks with no barrier, on 15 sites a nm². It may react sooner. The adsorbate's atoms vibrate harmonically on a rigid slab, with imaginary modes and those under 50 cm⁻¹ raised to that, which understates the entropy of what is loosely bound.", "°C": [200, 300, 400], "rev-vdW-DF2_zero_point_change_on_adsorbing_eV": 0.02, "free_energy_of_adsorption_at_10_Pa_eV": {"rev-vdW-DF2": [-2.08, -1.84, -1.61], "r²SCAN+rVV10": [-2.64, -2.4, -2.16], "optB88-vdW": [-2.03, -1.79, -1.55], "RPBE": [-1.34, -1.1, -0.86]}, "log10_rate_constant_per_s": {"rev-vdW-DF2": [-18.4, -12.5, -8.3], "r²SCAN+rVV10": [-24.3, -17.3, -12.5], "optB88-vdW": [-17.8, -12.0, -7.9], "RPBE": [-10.5, -5.9, -2.7], "range": [13.8, 11.4, 9.8], "range_without_RPBE": [6.5, 5.3, 4.6]}}, "in_rev-vdW-DF2": {"bonded": "Cu to 5 Al and 1 Cu; I to 1 Al", "bonds_to_the_slab_Å": {"Cu1–Al(s)": [2.42, 2.54, 2.62, 2.63, 2.74], "Cu1–Cu(s)": [2.53], "I2–Al(s)": [2.7]}, "own_bonds_Å": {"Cu1–I2": 2.72}, "bader_charge_e": -1.32, "bader_charges_e": {"Cu1": -0.8, "I2": -0.52}, "work_function_eV": {"clean": 4.6, "with_it": 4.57}, "d_band_centre_of_the_bonded_atoms_when_clean_eV": -3.3, "largest_move_of_a_slab_atom_Å": 0.18, "wavenumbers_cm-1": "24 45 92 104 113 174", "poses_and_their_eV_above_it_on_the_structures_mesh": [["Cu to 5 Al and 1 Cu; I to 1 Al", 0.0], ["Cu to 5 Al and 1 Cu; I to 1 Al and 1 Cu", 0.05]], "structure_Å": "Cu1 0.00 0.00 0.36; I2 -0.81 -1.81 2.23; Al(s) 0.37 0.37 -1.99; Al(s) -1.70 1.78 -0.56; Al(s) 1.44 -2.04 -0.76; Cu(s) 2.44 0.25 -0.27; Al(s) 1.02 2.31 0.05; Al(s) -2.11 -1.46 -0.11"}, "run_times": ["a search for a fragment's poses with the learned potential PET-MAD (74 atoms): 469 s on 16 vCPUs (Intel Xeon).", "relaxations with a learned potential, and not DFT (74 atoms): 7 s on one shared H100.", "rev-vdW-DF2 relaxation of a slab, 4 runs (72 to 74 atoms): 53 to 87 s each on 16 vCPUs (AMD EPYC, Intel Xeon).", "rev-vdW-DF2 single point on a slab, with a search for lower electronic states, 4 runs (72 to 74 atoms): 18 to 476 s each on 16 vCPUs (AMD EPYC, Intel Xeon).", "r²SCAN+rVV10 single point on a slab, with a search for lower electronic states, 2 runs (72 to 74 atoms): 86 to 152 s each on 16 vCPUs (AMD EPYC, Intel Xeon).", "optB88-vdW single point on a slab, with a search for lower electronic states, 2 runs (72 to 74 atoms): 28 to 38 s each on 16 vCPUs (AMD EPYC).", "RPBE single point on a slab, with a search for lower electronic states, 2 runs (72 to 74 atoms): 21 to 26 s each on 16 vCPUs (AMD EPYC).", "rev-vdW-DF2 force constants of an adsorbate by finite differences in the DFT code (74 atoms): 306 s on 16 vCPUs (Intel Xeon)."]}